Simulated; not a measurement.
{"formula": "Hf2N", "space_group": "R-3m", "property": "relaxed structure and formation energy", "method": {"name": "r²SCAN", "program": "dft", "known_error": "On compounds other than oxides and halides in our tests, it missed measured formation enthalpies by 0.06 eV per atom and volumes by 1.6% on average. Its competing phases and elements may have used any of our builds. Put on one zero, their energies agreed within 0.13 meV per atom in nine of ten, but about one magnetic run in fifty ended in another state."}, "notes": ["A learned potential took the relaxation's first steps, and DFT finished it. No distortion of lower symmetry was looked for, except any that an order of spins or orbitals brings, so the crystal may be unstable against one.", "The values with spin–orbit coupling rest on a further run, with no atom moved and the spins started along c. All the others leave it out.", "The hull is built from a list of measured and predicted phases of these elements, in the same method. Most of those were relaxed by a learned potential and then loosely by DFT, which in a few left the potential's cell as it was.", "In our tests the cohesive energies of 22 transition metals missed by 0.4 eV per atom on average, and a compound carries its elements' errors in proportion.", "The states at the Fermi level are averaged over about 0.1 eV.", "The formation energy is relative to hcp Hf and N₂ molecules."], "caution": "Some of these results are doubtful; see the notes after them.", "values": {"formation_energy_eV_per_atom": -1.262, "energy_above_hull_meV_per_atom": 99, "cohesive_energy_eV_per_atom": 7.1, "band_gap_eV": 0.0, "states_at_fermi_level_per_eV_per_atom": 0.44, "unenhanced_sommerfeld_coefficient_mJ_per_K2_per_mol_of_atoms": 1.05, "density_g_per_cm3": 13.26, "volume_Å3_per_atom": 15.49, "magnetic_order": "antiferromagnetic", "kind_of_order_is_decided_in_this_method": true, "net_moment_μB_per_formula_unit": 0.0, "formation_energy_with_spin_orbit_eV_per_atom": -1.264, "band_gap_with_spin_orbit_eV": 0.0, "states_at_fermi_level_with_spin_orbit_per_eV_per_atom": 0.47, "dimensions_of_bonding": 3, "is_polar": false, "nearest_neighbours_Å": {"Hf–N": 2.24}, "neighbours": {"Hf": "3 N at 2.24 Å and 12 Hf (3 at 3.11, 6 at 3.22 and 3 at 3.27 Å)", "N": "6 Hf at 2.24 Å [NHf₆ octahedron]"}, "lowest_mixture_of_other_formulas": [{"formula": "Hf3N2", "space_group": "R-3m", "share_of_atoms": 0.556, "formation_energy_eV_per_atom": -1.608, "structure_is_from": "the Materials Project"}, {"formula": "Hf3N", "space_group": "P6_322", "share_of_atoms": 0.444, "formation_energy_eV_per_atom": -1.051, "structure_is_from": "Alexandria"}], "energy_above_that_mixture_meV_per_atom": 99}, "structure": {"cell": {"a": 3.215, "c": 15.573}, "sites": [["Hf", "6c", 0, 0, 0.2532], ["N", "3a", 0, 0, 0]], "relaxed_in": "r²SCAN", "before_relaxation": {"source": "a calculated one from the Alexandria database", "space_group": "R-3m", "cell": {"a": 3.228, "c": 15.589}, "sites": [["Hf", "6c", 0, 0, 0.2534], ["N", "3a", 0, 0, 0]]}}, "notes_on_the_results": {"notes": ["Through its 3 N, Hf shares edges with 3 Hf, and corners with 9 Hf (Hf–N–Hf 92 to 180°).", "Another structure of this formula, one from OQMD in space group Pnnm, lies 93 meV per atom below the crystal. That structure has a formation energy of −1.355 eV per atom and 15.3 Å³ per atom, and is listed with 6 atoms in its primitive cell. On its own mesh of k-points, that structure's gap is zero in r²SCAN.", "Only some starts reach its moments, and DFT often gives such a metal moments that the real one lacks, so this one's may not be real."]}, "run_times": {"relaxation_and_ground_state": ["The learned potential PET-MAD, first guess at the structure, which DFT may not use (3 atoms): 15 s on 4 vCPUs (AMD EPYC).", "r²SCAN single point, 10 runs: from 4 s (3 atoms, 864 k-points, light settings) to 16 s (6 atoms, 432 k-points, spin-polarised, light settings) on 4 vCPUs (AMD EPYC), summing to 83 s.", "r²SCAN single point (6 atoms, 2,646 k-points, spin-polarised): 15 s on 16 vCPUs (AMD EPYC).", "r²SCAN relaxation, 2 runs (3 atoms, 864 k-points, spin-polarised, 5 steps): 14 to 15 s each on 4 vCPUs (AMD EPYC).", "r²SCAN relaxation, 3 runs: from 10 s (3 atoms, 5,324 k-points, 5 steps) to 24 s (6 atoms, 2,646 k-points, spin-polarised, 4 steps) on 16 vCPUs (AMD EPYC), summing to 44 s.", "r²SCAN single point with band energies (6 atoms, 2,646 k-points, bands at 276 k-points, spin-polarised): 16 s on 16 vCPUs (AMD EPYC).", "r²SCAN single point with density of states (6 atoms, 256 k-points, 2,048-point k-mesh for the density of states, spin-polarised): 13 s on 16 vCPUs (AMD EPYC).", "r²SCAN+SOC single point with density of states (6 atoms, 256 k-points, 2,048-point k-mesh for the density of states): 17 s on 16 vCPUs (AMD EPYC).", "Together these used 36 vCPU-minutes."]}}